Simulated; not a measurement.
{"formula": "TaFeIrPt", "space_group": "Pmmm", "property": "Mössbauer parameters", "of": {"nucleus": "193Ir"}, "method": {"name": "r²SCAN", "program": "dft", "known_error": "These runs use the DFT code's usual PAW data, as the ground state did."}, "notes": ["The hyperfine field rests on the calculated magnetic order, leaves out its orbital and dipolar parts, which can be as large, and isn't given as a value. It has hardly been tested at this nucleus, and may be several times off.", "Spin–orbit coupling is left out, which can move the gradients at and beside Ta, Ir and Pt. In our tests it moved some heavy elements' by next to nothing, and Bi's in Bi₂Se₃ by over half.", "The gradients are those of the magnetic state, whose order, uneven filling of the orbitals or slight distortion can give a site a gradient or an asymmetry that the structure's symmetry forbids.", "Where the asymmetry is near 1, the signs and Vzz's axis say little.", "The remaining notes are on the crystal's structure and ground state.", "r²SCAN puts the magnetic metals Cr, Fe and Co too low in energy beside many of their compounds, so one that has been made can seem unstable, most of all where that element is among its competing phases.", "r²SCAN can give a metal moments that are too large, or that the real one lacks, and can choose the wrong order."], "structure": {"cell": {"a": 3.847, "b": 3.838, "c": 3.945}, "sites": [["Ta", "1a", 0, 0, 0], ["Fe", "1d", 0.5, 0, 0.5], ["Ir", "1f", 0.5, 0.5, 0], ["Pt", "1g", 0, 0.5, 0.5]], "relaxed_in": "r²SCAN", "starting_structure": "a calculated one from the Alexandria database"}, "values": {"sites": {"Ir": {"isomer_shift_mm_per_s": 0.58, "quadrupole_splitting_mm_per_s": 0.69, "Vzz_1e21_V_per_m2": 3.96, "asymmetry": 0.94, "Vzz_axis": "along b", "contact_hyperfine_field_T": null}}}, "ground_state": {"method": "r²SCAN", "program": "dft", "energy_above_hull_meV_per_atom": 42, "magnetic_order": "ferromagnetic"}, "notes_on_the_results": {"notes": ["The parameters are for atoms at rest. Velocities are for the γ ray of 73 keV. The splitting has the sign of eQVzz, for the ground level's tabulated quadrupole moment Q of +751 mb (Stone, IAEA, INDC(NDS)-0833, 2021).", "At Ir the calculation gives a contact hyperfine field of −64.2 T, counted as positive along the crystal's net spin moment.", "By Löwdin's projections in the DFT code, Ir's d orbitals hold 8.03 electrons, and dxy + dx²−y² − (dxz + dyz)/2 − dz² is −0.03, with z along the axis of Vzz. These counts move charge from anions to cations, so they compare only between sites with like neighbours, and to about 0.03 electron. A positive imbalance makes Vzz more positive, but uneven p orbitals, which aren't counted, often outweigh it.", "The isomer shift is against Ir metal, from the density at the nucleus by a straight line that is fitted to the measured shifts of 7 sites. So few sites make the known error itself unsure, and five of them are complex ions, which we calculated in salts of our own choice."]}, "run_times": {"this_property": ["r²SCAN single point with electric field gradients (4 atoms, 16,758 k-points, spin-polarised): 2.4 min on 16 vCPUs (Intel Xeon).", "r²SCAN single point with electric field gradients on a coarser k-mesh as a check (4 atoms, 6,656 k-points, spin-polarised): 31 s on 16 vCPUs (Intel Xeon).", "r²SCAN single point (4 atoms, 3,456 k-points, spin-polarised): 46 s on 16 vCPUs (AMD EPYC).", "Together these used 59 vCPU-minutes."]}}